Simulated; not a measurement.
{"formula": "CsAuO2", "space_group": "Cmcm", "property": "spin–orbit splittings at the band edges", "method": {"name": "r²SCAN with spin–orbit coupling", "program": "dft", "known_error": "In our tests on 11 semiconductors with no atom heavier than tellurium, r²SCAN's split-off energies were typically 5% under the measured ones (in Carrier and Wei, arXiv:cond-mat/0403409), while its gaps are usually too narrow, and its spin splittings have had only one test against measurement (Sakano et al., arXiv:1205.3005)."}, "notes": ["The bands, and so the gap, were made self-consistent with spin–orbit coupling, with no atom moved.", "The crystal has an inversion, which with time reversal keeps every level twofold, so no band's spins are split.", "Coordinates of k are in the reciprocal axes of the conventional cell.", "The remaining notes are on the crystal's structure and ground state.", "In our tests on compounds of Rh, Ir, Pd, Pt or Au with oxygen or a halogen, the gap in r²SCAN was typically 30 to 50% narrower than HSE06's, which may itself be too wide."], "values": {"r²SCAN_gap_without_the_coupling_eV": 2.0, "r²SCAN_gap_with_the_coupling_eV": 2.02, "valence_top_at": "near k = (0.44, 0, 0)", "conduction_bottom_at": "near k = (0, 1, 0.42)", "valence_spin_splitting_meV": 0, "valence_spin_splitting_coefficient_α_eV_Å": 0, "conduction_spin_splitting_meV": 0, "conduction_spin_splitting_coefficient_α_eV_Å": 0}, "structure": {"cell": {"a": 5.172, "b": 12.608, "c": 6.054}, "sites": [["Cs", "4c", 0, 0.1932, 0.25], ["Au", "4c", 0, 0.4978, 0.25], ["O", "8f", 0, 0.3953, 0.5044]], "relaxed_in": "r²SCAN", "starting_structure": "a calculated one from the Materials Project"}, "ground_state": {"method": "r²SCAN", "program": "dft", "energy_above_hull_meV_per_atom": 0, "magnetic_order": "none"}, "notes_on_the_results": {"notes": ["Without the coupling, neither edge is a threefold level that lies clear of the other bands, so no split-off energy is given."]}, "run_times": {"this_property": ["r²SCAN+SOC single point with band energies (8 atoms, 48 k-points, with a search for the band edges over many further k-points): 6 s on 16 vCPUs (AMD EPYC)."]}}